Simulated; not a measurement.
{"material": "amorphous Ge₄₉Te₅₁", "nominal_atomic_percent": {"Ge": 49.0, "Te": 51.0}, "how_its_cells_were_made": "A learned potential (a NEP) cooled 6 melts of about 100 atoms (starting temperature 1200 K) at 0.7 to 2.1 K/ps, under 0.3 GPa, and another, PET-MAD, annealed them. VASP, in r²SCAN+rVV10 without spin, then relaxed each glass's atoms and volume at 0 K. The melts were cooled under a load, which was chosen to bring six trial glasses near their measured densities. So fast a quench leaves more disorder than a real glass has, and the composition may really crystallise or unmix.", "remarks": ["Some of these results are doubtful; see the notes after them."], "cell": "Number 4 of 5. One cell's values scatter about the glass's.", "atoms_in_the_cell": {"Ge": 49, "Te": 51}, "structure": {"method": "A learned potential's quench, last relaxed in r²SCAN+rVV10 by our DFT code.", "cubic_cell_side_angstrom": 14.397, "positions_angstrom": {"Ge": [[7.36, 6.46, 1.14], [2.03, 9.89, 11.0], [8.63, 0.52, 8.76], [11.29, 13.44, 13.29], [3.38, 3.02, 2.96], [1.09, 3.03, 3.96], [12.0, 14.11, 3.13], [2.04, 11.1, 5.65], [6.21, 1.38, 11.95], [12.37, 9.93, 12.6], [0.51, 10.18, 8.96], [8.72, 3.07, 5.77], [3.73, 5.63, 12.09], [5.97, 6.74, 11.39], [8.09, 13.62, 5.2], [0.99, 1.1, 5.48], [9.57, 2.87, 9.14], [13.5, 7.84, 13.37], [0.59, 5.37, 1.19], [12.43, 10.21, 3.95], [6.7, 8.91, 12.45], [11.08, 9.01, 10.5], [2.22, 7.65, 12.16], [5.12, 6.51, 9.08], [4.72, 11.74, 3.12], [2.02, 4.22, 13.66], [5.22, 2.04, 4.38], [4.89, 7.9, 5.71], [1.64, 14.38, 1.93], [7.61, 4.97, 11.91], [6.09, 10.23, 1.59], [8.07, 7.63, 8.94], [11.41, 4.0, 3.32], [8.06, 2.71, 1.55], [0.63, 13.81, 12.05], [7.82, 11.19, 8.21], [5.09, 13.87, 0.04], [13.16, 3.85, 10.45], [3.44, 5.83, 5.15], [8.57, 13.08, 1.3], [12.72, 8.96, 6.18], [3.19, 13.76, 12.41], [10.08, 5.43, 12.31], [7.02, 9.2, 5.1], [4.98, 13.22, 9.19], [1.01, 5.19, 5.16], [12.34, 6.54, 5.83], [13.76, 13.94, 9.92], [13.45, 1.8, 8.95]], "Te": [[6.36, 4.14, 14.09], [13.95, 5.09, 7.31], [11.78, 1.78, 6.91], [6.77, 1.01, 6.89], [11.39, 13.05, 10.63], [3.75, 5.6, 2.55], [9.74, 12.95, 7.41], [12.25, 10.37, 8.47], [0.2, 11.71, 3.71], [5.06, 8.24, 0.18], [10.5, 6.48, 9.66], [3.36, 9.38, 3.91], [6.9, 5.81, 7.25], [0.94, 8.78, 6.73], [3.08, 4.98, 9.59], [3.93, 1.04, 10.41], [10.88, 2.74, 11.49], [13.14, 14.01, 5.63], [4.17, 11.49, 11.3], [2.99, 14.08, 4.48], [9.84, 4.66, 1.16], [7.32, 13.6, 10.69], [1.4, 8.14, 0.24], [7.01, 4.01, 3.82], [13.97, 6.82, 3.69], [6.92, 11.74, 13.96], [9.98, 5.81, 5.15], [12.74, 5.51, 14.12], [4.48, 8.94, 8.13], [11.95, 8.6, 1.97], [1.18, 12.66, 8.34], [10.95, 11.1, 0.15], [10.46, 11.96, 3.86], [3.02, 12.26, 0.85], [9.05, 9.17, 6.84], [1.44, 1.98, 7.88], [14.35, 7.17, 10.9], [13.79, 2.85, 2.02], [9.28, 0.67, 14.04], [6.39, 14.25, 2.53], [10.03, 1.6, 3.67], [4.14, 3.62, 6.3], [6.96, 3.21, 10.03], [8.17, 9.07, 2.76], [8.88, 7.84, 13.66], [6.13, 11.64, 5.62], [0.87, 2.77, 11.76], [13.54, 0.18, 14.05], [3.23, 2.02, 0.5], [8.84, 10.32, 10.66], [0.43, 11.18, 12.75]]}}, "density": {"method": "The volume that VASP's r²SCAN+rVV10 gave after the learned potential's quench.", "known_error": "It was about 4% under the measured density in 32 chalcogenide glasses and films.", "g_per_cm3": 5.6}, "thermal_conductivity": {"method": "Calculated by the harmonic theory of Allen and Feldman, in r²SCAN+rVV10 without spin, by our plane-wave PAW DFT code. That relaxed the cell's atoms again at its volume, to 0.003 eV/Å, and found its force constants by perturbation theory, at 300 eV and Γ. They were interpolated to 4×4×4 wavevectors. The long-ranged forces of the Born charges are left out in this cell, where the filled and empty levels at that k-point, which may be a defect's, lie within 0.5 eV, and the levels there are smeared by 0.05 eV. A mode's diffusivity sums its couplings to the others by the heat flux, and we gave that sum's delta function a Gaussian's standard deviation of 0.32 meV, which is four spacings of the lower half of the modes. The modes have Bose–Einstein statistics, and the structure is frozen at every temperature. Anharmonicity, the long free paths of sound waves, any electrons' heat and a film's interfaces are left out.", "known_error": "It usually reads low, and it failed its check on changes. For about 35 chalcogenide glasses and films at room temperature, it gave a median of about 0.75 of the measured value, and 0.6 to 1.15 for eight in ten. Most bulk selenides read about 0.7, as did Ge₂Sb₂Te₅, the best-measured film, while one laboratory's films and two Te-rich glasses mostly read high. It followed the changes among bulk Ge–Ga–Se glasses, but among like tellurides it did worse than assuming none. Other temperatures are unchecked, and many such glasses soften or crystallise below 600 K.", "at_300_k_w_per_m_k": 0.185, "along_x_y_and_z_at_300_k_w_per_m_k": [0.187, 0.188, 0.18], "by_temperature_w_per_m_k": {"100 K": 0.171, "150 K": 0.179, "200 K": 0.182, "250 K": 0.184, "300 K": 0.185, "400 K": 0.186, "500 K": 0.186, "600 K": 0.186}}, "notes_on_the_results": {"remarks": ["2 of the 6 melts showed Bragg peaks at first, and ended amorphous only when cooled again, faster.", "1 of the 6 melts ended with crystallites or stacked layers, and is left out."]}, "run_times": ["r²SCAN+rVV10 relaxation, perturbation theory and Allen–Feldman sums in our DFT code (100 atoms): 922 s on 16 vCPUs (AMD EPYC)."]}